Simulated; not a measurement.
{"formula": "FeTiO3", "space_group": "P1", "property": "the gap and the moments in a hybrid functional", "method": {"name": "a hybrid functional, starting from the crystal as relaxed in r²SCAN+U (U = 2.5 eV on Fe and 1.4 eV on Ti)", "program": "dft", "settings": {"hybrid": "PBE0"}, "run_in": "PBE0", "as_run": ["The DFT code calculated the crystal as relaxed in r²SCAN+U, with no atom moved and in its magnetic order, in PBE0, which has 25% exact exchange at every range, with the rest of exchange and correlation from PBE."], "in_general": "Bands and any moments are made self-consistent in the hybrid from the ground state's magnetic order, with atoms held and without spin–orbit coupling. The less a crystal screens, the more exact exchange it needs. In our tests against 125 nonmagnetic solids' measured gaps, HSE06 was mostly nearer where PBE0 gave under 5 eV, which averaged 0.5 too wide. PBE0 was nearer above. Beyond 6.5 eV both fell short. The DFT code gives the levels and the moments, and our own scripts find the band edges among them."}, "notes": ["The DFT code calculated the crystal as relaxed in r²SCAN+U, with no atom moved and in its magnetic order, in PBE0, which has 25% exact exchange at every range, with the rest of exchange and correlation from PBE."], "values": {"band_gap_by_PBE0_in_eV": 3.28}, "structure": {"cell": {"a": 5.078, "b": 5.108, "c": 5.515, "alpha": 116.76, "beta": 90.01, "gamma": 119.75}, "sites": [["Fe", "1a", 0, 0, 0], ["Fe", "1a", 0.2949, 0.5789, 0.8706], ["Ti", "1a", 0.501, 0.9979, 0.497], ["Ti", "1a", 0.7912, 0.5811, 0.374], ["O", "1a", 0.0818, 0.7764, 0.1919], ["O", "1a", 0.2027, 0.8017, 0.6663], ["O", "1a", 0.426, 0.5145, 0.2059], ["O", "1a", 0.585, 0.4562, 0.6677], ["O", "1a", 0.6946, 0.1242, 0.2058], ["O", "1a", 0.8633, 0.0686, 0.6753]], "relaxed_in": "r²SCAN+U (U = 2.5 eV on Fe and 1.4 eV on Ti)", "starting_structure": "a measured one from the Crystallography Open Database"}, "notes_on_the_results": {"notes": ["Band gap (PBE0): 3.28 eV, indirect. The least direct gap is 3.35 eV. That is in the zone of the magnetic cell, which is twice as large as the crystal's primitive cell and folds its bands. r²SCAN+U's own gap is 1.99 eV, and its least direct gap is 2.05 eV.", "Moments in PBE0: Fe1 3.43 (3.42 before), Fe2 3.42 (3.41 before) μB, with a net moment of 0.00 μB per formula unit."]}, "run_times": {"this_calculation": ["PBE0 single point with band energies (20 atoms, 32 k-points, bands at 1 k-point, spin-polarised): 5.2 min on 16 vCPUs (AMD EPYC)."]}}